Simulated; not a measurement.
{"formula": "CuRhO2", "space_group": "R-3m", "property": "point defect", "of": {"defect": "Zn on Cu's site"}, "method": {"name": "r²SCAN supercell at one k-point, searched from several starting structures in PBEsol, corrected for its size, and set against HSE06's band edges", "program": "VASP 6.6.1, with our DFT code for the band edges and the permittivity, and pydefect 0.10.1 for the correction"}, "notes": ["Charges from +1 to −1 were calculated, in a supercell of 72 atoms whose images lie 9.6 Å apart. There, at one mean-value k-point, away from Γ, VASP relaxed eight defect structures with PBEsol, and then, with r²SCAN, the best at each charge that the defect held. A relaxation stops, often at its first step in the second functional, once it is predicted to gain under 4 meV more in the first or 8 meV in the second, and that gain is counted. One that runs out of steps may have up to 50 meV left. The size correction (after Kumagai and Oba) uses a static permittivity of 9.2 to 12.3 by axis.", "O₂ is taken as no richer than at 1000 K and 1 bar, and all else is at 0 K.", "Only the nearest neighbours are listed, so longer bonds may be left out.", "The remaining notes are on the crystal's structure and ground state.", "r²SCAN puts Cu's and Ag's filled d levels too high, so such a compound's gap is typically 0.8 to 1.5 eV too narrow, and can close."], "caution": "Some of these results are doubtful; see the notes after them.", "structure": {"cell": {"a": 3.085, "c": 17.024}, "sites": [["Cu", "3a", 0, 0, 0], ["Rh", "3b", 0, 0, 0.5], ["O", "6c", 0, 0, 0.1072]], "relaxed_in": "r²SCAN", "starting_structure": "a measured one from the Crystallography Open Database"}, "values": {"host_band_gap_eV": 2.25, "stable_charges": [1, 0], "further_charges_may_be_stable": true, "transition_levels": [{"charges": "+1/0", "above_valence_band_eV": 2.08, "below_conduction_band_eV": 0.17}], "formation_energy_with_fermi_level_at_valence_band_top_eV": {"+1": 0.3, "0": 2.38}, "formation_energy_with_fermi_level_in_mid_gap_eV": 1.42, "growth_for_these_energies": {"favours_the_defect": "most", "chemical_potentials_from_elements_at_0_K_eV": {"Zn": -1.69, "Cu": -0.04}, "in_equilibrium_with": ["elemental Rh", "solid ZnO from the Materials Project", "solid ZnRh₂O₄ from the Materials Project"]}, "unpaired_electrons": {"+1": 0, "0": 1}}, "ground_state": {"method": "r²SCAN", "program": "our DFT code", "energy_above_hull_meV_per_atom": 0, "magnetic_order": "none"}, "notes_on_the_results": {"notes": ["Aligned by the mean electrostatic potential, HSE06's valence-band top lies 0.80 eV below r²SCAN's, and its conduction-band bottom 0.47 eV above r²SCAN's, whose gap is 0.98 eV with the supercell's settings. Unless it is said below, a deep level stays put while those edges move, so its depth changes by that edge's shift.", "At a charge of 0 the electron has a wide orbital made of the band's own states, so that electron's energy is counted from the conduction-band bottom, and moves with it from r²SCAN to HSE06.", "At a charge of +1, it has 2 O at 1.87 Å, where Cu had 2 O at 1.83 Å, and lies 0.4 Å off the site. At a charge of 0, with one unpaired electron and 48% of the atoms' spin on one Zn, two Cu and four Rh, it has 2 O at 1.92 Å, where Cu had 2 O at 1.83 Å, and lies 0.5 Å off the site.", "The following capture's numbers are only for information, and aren't settled, since a carrier has a wide orbital, which so small a cell confines. At a charge of 0 the defect can capture a hole from the valence-band top, which frees 2.08 eV. The atoms then move, by 1.5 amu^½ Å in mass-weighted distance, and give 0.10 eV to phonons, so the emission peaks at 1.99 eV. Of that relaxation, 0.02 eV is the correction for the cell's size, mostly for the ions' polarisation beyond it. The motion and its forces are only those within the cell. They relax too little within the cell for the phonons' energy to be told from noise, but by a classical estimate the band is 0.17 eV wide at half its height at 300 K. As it came, that energy is 53 meV, for a Huang–Rhys factor of 1.8, which is only for information. The two states' parabolas cross 10.4 eV up, which is the classical barrier to capture without light. Any error in HSE06's gap passes into these energies.", "This method has missed carriers that trap themselves on low-spin Co in its oxides, so it may miss one on Rh here, and a level near a band edge may in truth be deeper. At a charge of −1 the extra electrons spread widely from each of the search's usual starting structures that settled in PBEsol, whose conduction band lies too low. So two distorted starting structures were relaxed again at a k-point where that band lies 0.29 eV higher. None gave a settled structure with those electrons localised in the gap. A DX centre isn't ruled out.", "With the Fermi level at the valence-band top, the formation energy is 4.80 eV at a charge of −1. By these runs that charge is never stable, and in a larger cell the defect may not keep it."], "on_the_method": {"known_error": "Twenty donors' levels were 0.15 eV from measured ones on average, but the seven deeper than 0.1 eV were 0.4 off and the worst 1.4; formation energies were 0.5 eV off for Schottky and Frenkel pairs, nearly all in halides, and a like calculation of neutral oxygen vacancies was 0.8 eV off."}}, "run_times": {"this_property": ["Our DFT code, r²SCAN single point (4 atoms, 256 k-points): 4 s on 4 vCPUs (AMD EPYC).", "Our DFT code, HSE06 single point with band energies (4 atoms, 432 k-points, bands at 4 k-points): 44 s on 16 vCPUs (AMD EPYC).", "Our DFT code, r²SCAN single point with band energies (4 atoms, 400 k-points, bands at 4 k-points): 6 s on 4 vCPUs (AMD EPYC).", "Our DFT code, r²SCAN DFPT Γ-point phonons, permittivity and Born charges with their ground state (4 atoms, 500 k-points, further k-points of its own for the field's response): 29 s on 4 vCPUs (Intel Xeon Platinum 8488C).", "pydefect, finite-size charge corrections, 9 runs: 2 to 3 s each on 4 vCPUs (AMD EPYC), summing to 23 s.", "Its runs, timed or not, include those on the perfect crystal, and any on an element, but not those behind its hull of competing phases."]}}